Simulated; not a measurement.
{"fragment": "SiH4", "formula": "SiH4", "covered_by": "(Cp)*, 2 in the cell, or 1.3 a nm²", "abbreviations": {"Cp": "cyclopentadienyl, C5H5"}, "face": "NiSi(111)", "about": "Part of a network of reactions for the thermal atomic layer deposition of NiSi on itself. The slab was cut from the crystal at rev-vdW-DF2's lattice (a = 5.156, b = 3.364, c = 5.600 Å), and is 8.2 Å thick, with its lowest 57% of atoms held and Ni and Si outermost. In rev-vdW-DF2 it had the lowest surface energy, by only 1 to 3%, of 39 endings of 9 low-index faces that aren't polar, each in its smallest cell, at chemical potentials midway between those of the film's equilibria with its two neighbouring solids. In rev-vdW-DF2's tests of this slab with Cl, CO and an adatom, a finer k-mesh than the energies' moved an energy of adsorption by up to 0.01 eV (0.8%), a wider cell (where the site was the same) by 0.009 eV (0.7%), and more held layers by 0.03 eV (2.3%), where the percentages are of those energies' mean size.", "method": "Plane-wave PAW DFT in our DFT code. rev-vdW-DF2 made the structures and vibrations, from starts that learned potentials proposed, and r²SCAN+rVV10, optB88-vdW and RPBE are single points on those structures. optB88-vdW is close kin to rev-vdW-DF2, so their agreement shows little. RPBE has no dispersion, so it binds large fragments too weakly, to the slab and to each other. A star marks what is adsorbed. Energies are electronic, with no zero-point energy unless they say so. PET-MAD ran with D3 dispersion. The slab is Ni56Si64, with its lowest 68 atoms held, in a cell of 1.54 nm² by 27.5 Å, with a dipole correction. Its k-mesh is 2×2 shifted for structures and 3×3 shifted for energies, which are extrapolated from a Gaussian smearing of 0.2 eV. Each energy had a search for lower electronic states. rev-vdW-DF2's also tested for a magnet, and the other methods have spin only where it found one. In a bond or a structure the slab's atoms are marked (s) and the layer's (l), and z is from the slab's highest atom under the layer alone. Atoms count as bonded within 1.22 times the sum of their covalent radii plus 0.1 Å, and hollows of different stacking aren't told apart. Wavenumbers are with the slab held still, so by the reduced mass the stretch of a bond to one of its atoms is too low, by up to about half where that atom is much the lighter. The layer is held still too, so the stretch of a heavy atom's bond to one of its light atoms can be several times too low. The layer's copies are spectators, and whatever the equation names is added to them. Every structure has that same count, which stay whole on the slab but are arranged anew, and its energy is taken against the layer alone, as its own search arranged it, which needn't be the lowest way. What is added can squeeze the spectators into the rest of a small cell, which can cost more than on a wide face at this coverage. Only a metal atom that is added, bare or in a complex, may bond to spectators, and not if one of its ligands is their like. Any other bond to one counts as another species, and so as another step. Whether such a layer would form, or last at a process's temperature, isn't tested here.", "the_layer_alone_in_rev-vdW-DF2": {"copies_by_their_bonds": {"C to 1 Si (×3)": 2}}, "known_errors": ["Against 9 binding energies of H, O and small molecules on Ru, Rh and Ir, derived from measurements, the mean absolute error was 0.33 eV (29% of the mean size) in rev-vdW-DF2, 0.49 (43%) in r²SCAN+rVV10, 0.33 (29%) in optB88-vdW and 0.29 (25%) in RPBE. In rev-vdW-DF2, all of them were too strong. RPBE's error is mostly that of NH₃ and two alkanes, which it binds too weakly or not at all. In rev-vdW-DF2, 7 differences between them of over 0.2 eV (0.61 on average) were 25% off, and 100% had the right sign. So rev-vdW-DF2 missed our pass mark (0.2 eV and 25%, with differences under 50% off and 85% right in sign). Trends between faces are barely tested. No measured case had a halogen, a precursor or a large ligand, or was on Mo or a compound.", "That check is of clean faces. Among spectators only two values were checked, water's binding among O on Ru and CO's barrier to burning among O on Rh (with 0.44 of a layer, against the measured 0.5), and the mean absolute error was 0.18 eV (20% of the mean size) in rev-vdW-DF2, 0.33 (37%) in r²SCAN+rVV10, 0.18 (21%) in optB88-vdW and 0.27 (30%) in RPBE. These are too few for a pass.", "A lower arrangement may exist. A fragment that is no step's reactant has seldom had such a start.", "Of 161 random states and tops on covered faces, a search twice as long from another seed found one lower by over 0.1 eV for 29 (18%), by 1.12 eV at most, and only a higher one for 25. It found one for 1 of the 2 that had none.", "In 14 random cases with no spin in the narrower cells, VASP's r²SCAN+rVV10 gave the saddles' heights over their two ends within 0.008 eV of this program's on average (1.0% of their mean size), and 0.04 eV at worst."], "search": "The learned potential PET-MAD relaxed 56 starts, and then 40 changes to the lowest. The starts brought the free molecule down onto the layer or into a hole in it, or took its poses from the clean face, so a lower form may lie behind a barrier. Some were set aside, as it broke up (2 starts). Another learned potential relaxed the lowest again. DFT relaxed 5 of the proposed structures.", "reaction": "SiH4(g) → SiH4*", "its_energy_eV": {"covered": {"rev-vdW-DF2": -0.26, "r²SCAN+rVV10": -0.25, "optB88-vdW": -0.32, "RPBE": 0.12, "range": "0.44 eV, 185% of their mean size (0.07 eV without RPBE)", "signs": "differ, but only by RPBE's"}, "clean": {"rev-vdW-DF2": -0.27, "r²SCAN+rVV10": -0.28, "optB88-vdW": -0.31, "RPBE": 0.13}}, "rise_from_the_clean_face_eV": {"rev-vdW-DF2": 0.01, "r²SCAN+rVV10": 0.03, "optB88-vdW": -0.01, "RPBE": -0.01, "range": "0.04 eV, of values near zero (0.04 eV without RPBE)", "signs": "too near zero to tell"}, "entrance": "PET-MAD pressed the molecule through the layer onto the slab and lifted it off in several ways, and DFT relaxed only the highest point of the lowest one or two, with the height of its centre held and springs that keep its bonds from stretching far, which can raise it. A point whose layer then moved by over 0.8 Å is passed over, so the easiest way in may be lower. It lay 4.2 Å from the slab, and at -0.15 eV against the free molecule in rev-vdW-DF2. So no clear barrier over the gas was seen, but the potential may hide one further in.", "in_rev-vdW-DF2": {"bonded": "it lies clear of the slab", "bonded_on_the_clean_face": "no bond to the slab", "bonds_to_the_slab_Å": "none, and the nearest contact is 3.36 Å", "own_bonds_Å": {"Si1–H2": 1.49, "Si1–H3": 1.49, "Si1–H4": 1.49, "Si1–H5": 1.5}, "bader_charge_e": -0.02, "bader_charges_e": {"Si1": 2.62, "H2": -0.66, "H3": -0.65, "H4": -0.66, "H5": -0.66}, "work_function_eV": {"the_layer_alone": 4.02, "with_it": 4.04}, "wavenumbers_cm-1": "43 51 64 111 138 160 864 879 882 935 942 2149 2160 2172 2182", "to_the_nearest_spectators_Å": ["H5–H(l) 2.50", "Si1–H(l) 3.17"], "structure_Å": "Si1 0.00 0.00 3.41; H2 -0.14 -0.38 4.85; H3 1.43 -0.06 3.01; H4 -0.54 1.38 3.21; H5 -0.80 -0.96 2.59; H(l) -1.82 -3.23 2.42; H(l) -3.01 0.15 2.43"}, "notes": ["Some of the clean face's values are from a cell of another width."], "doubts": ["Some of these results are doubtful; see the notes after them."], "notes_on_the_results": {"doubts": ["In rev-vdW-DF2 1 of 5 starts of SiH4* didn't stay as they were. The lowest of those became SiH3* + H*, 0.17 eV below the given state, which may be short-lived."]}, "run_times": ["a search for a fragment's layers with the learned potential PET-MAD (200 atoms): 3,803 s on 16 vCPUs (AMD EPYC).", "anneals by molecular dynamics, and relaxations with a learned potential, and not DFT (140 atoms): 135 s on one shared H100.", "relaxations with a learned potential, and not DFT, 2 runs (140 to 145 atoms): 2 to 3 s each on one shared H100.", "rev-vdW-DF2 relaxation of a slab in our DFT code, 9 runs (140 to 145 atoms): 130 to 517 s each on 16 vCPUs (AMD EPYC, Intel Xeon).", "rev-vdW-DF2 single point on a slab in our DFT code, with a search for lower electronic states, 5 runs (140 to 145 atoms): 164 to 5,440 s each on 16 vCPUs (AMD EPYC, Intel Xeon).", "a search for a fragment's poses with the learned potential PET-MAD (125 atoms): 537 s on 16 vCPUs (Intel Xeon).", "a search for a fragment's poses among spectators with the learned potential PET-MAD (145 atoms): 863 s on 16 vCPUs (AMD EPYC).", "r²SCAN+rVV10 single point on a slab in our DFT code, with a search for lower electronic states, 3 runs (140 to 145 atoms): 223 to 488 s each on 16 vCPUs (AMD EPYC).", "optB88-vdW single point on a slab in our DFT code, with a search for lower electronic states, 3 runs (140 to 145 atoms): 82 to 270 s each on 16 vCPUs (AMD EPYC, Intel Xeon).", "RPBE single point on a slab in our DFT code, with a search for lower electronic states, 3 runs (140 to 145 atoms): 72 to 336 s each on 16 vCPUs (AMD EPYC, Intel Xeon).", "rev-vdW-DF2 force constants of an adsorbate by finite differences in our DFT code (145 atoms): 894 s on 16 vCPUs (AMD EPYC).", "rev-vdW-DF2 relaxation with a molecule's height held in our DFT code, with the learned potential PET-MAD choosing the steps, 2 runs (145 atoms): 224 to 392 s each on 16 vCPUs (AMD EPYC)."]}